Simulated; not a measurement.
{"formula": "MnCoAl5", "space_group": "P4/mmm", "property": "plasma frequency and Fermi velocity", "method": {"name": "r²SCAN", "program": "The DFT code and BoltzTraP2 26.3.1", "known_error": "In our tests on 28 metals, its plasma frequencies missed the measured ones by 13% in the median and were mostly too high, most of all in the magnets Fe and FeSn, at 1.7 and 2.6 times the measured."}, "notes": ["BoltzTraP2 interpolated the bands from 196 irreducible k-points. The sums over the Fermi surface are at 300 K, without spin–orbit coupling. The plasma frequency is Drude's, unscreened. All electrons are taken to have one mean free path λ, which isn't calculated. Correlations that make electrons heavier are left out.", "These are the figures of the magnetic order that is given, and can change much with that order.", "The remaining notes are on the crystal's structure and ground state.", "r²SCAN puts the magnetic metals Cr, Fe and Co too low in energy beside many of their compounds, so one that has been made can seem unstable, most of all where that element is among its competing phases.", "r²SCAN can give a metal moments that are too large, or that the real one lacks, and can choose the wrong order."], "caution": "The crystal's structure or ground state is in some doubt; see the notes after the results.", "structure": {"cell": {"a": 4.019, "c": 6.384}, "sites": [["Mn", "1a", 0, 0, 0], ["Co", "1b", 0, 0, 0.5], ["Al", "1c", 0.5, 0.5, 0], ["Al", "4i", 0, 0.5, 0.295]], "relaxed_in": "r²SCAN", "starting_structure": "a calculated one from the Alexandria database"}, "values": {"plasma_frequency_eV": 5.13, "rms_fermi_velocity_1e5_m_per_s": 7.3, "resistivity_times_mean_free_path_1e-16_ohm_m2": 14.2, "lowest_plasma_frequency_eV": 4.96, "highest_plasma_frequency_eV": 5.21, "resistivity_times_mean_free_path_along_best_axis_1e-16_ohm_m2": 13.4, "resistivity_times_mean_free_path_along_worst_axis_1e-16_ohm_m2": 16.1, "spin_polarisation_of_current_percent": 32}, "ground_state": {"method": "r²SCAN", "program": "dft", "energy_above_hull_meV_per_atom": 47, "magnetic_order": "ferromagnetic", "kind_of_order_is_decided_in_this_method": false}, "notes_on_the_results": {"notes": ["The plasma frequency is 5.21 eV in the ab plane and 4.96 along c, with a root mean square of 5.13.", "The resistivity times λ is 13.4 × 10⁻¹⁶ Ω m² in the ab plane and 16.1 along c, with a harmonic mean of 14.2.", "The mean plasma frequency is 4.17 eV for the majority spin and 2.99 eV for the minority spin, which add in squares. In these sums the two spins have 0.13 and 0.15 states per eV and atom, with root-mean-square velocities of 8.65 and 5.84 × 10⁵ m/s. With one relaxation time, the current's spin polarisation is 32%, in favour of the majority spin.", "The remaining notes are on the crystal's structure and ground state.", "The magnetic order is undecided, since the lowest states are too close to rank with confidence."]}, "run_times": {"this_property": ["r²SCAN single point with band energies, 3 runs (7 atoms, 864 k-points, spin-polarised): from 9 s (bands at 75 k-points) to 24 s (bands at 320 k-points) on 16 vCPUs (AMD EPYC), summing to 42 s.", "BoltzTraP2, band interpolation and Boltzmann transport, 2 runs (7 atoms, 9 bands): 11 s (196 irreducible k-points) and 12 s (75 irreducible k-points) on 4 vCPUs (AMD EPYC).", "Together these used 13 vCPU-minutes."]}}